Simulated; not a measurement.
{"material": "amorphous Zn₆₀Ga₂₀W₂₀ oxide", "nominal_atomic_percent": {"Ga": 8.0, "O": 60.0, "W": 8.0, "Zn": 24.0}, "how_its_cells_were_made": "The learned potential PET-MAD-S 1.6 cooled 6 melts of about 100 atoms (starting temperature 3400 to 4100 K) at 75 to 91 K/ps, with its pressure corrected to DFT's, to 45% of their starting temperature, and then to 300 K in a few ps. VASP, in r²SCAN+rVV10 without spin, then relaxed each glass's atoms and volume at 0 K. Springs kept the hot anions from pairing. So fast a quench leaves more disorder than a real glass has, and the composition may really crystallise or unmix.", "cell": "Number 2 of 6. One cell's values scatter about the glass's.", "atoms_in_the_cell": {"Ga": 8, "O": 60, "W": 8, "Zn": 24}, "structure": {"method": "A learned potential's quench, last relaxed in r²SCAN+rVV10 by our DFT code.", "cubic_cell_side_angstrom": 10.871, "positions_angstrom": {"Ga": [[8.54, 1.24, 9.26], [4.75, 5.41, 10.84], [10.42, 3.41, 8.59], [4.9, 1.87, 7.09], [0.63, 4.19, 3.24], [8.53, 5.54, 3.58], [4.18, 3.06, 4.49], [2.76, 5.93, 2.35]], "O": [[1.45, 10.16, 8.01], [1.52, 7.44, 1.04], [5.54, 7.49, 4.23], [7.92, 2.7, 2.46], [3.44, 5.96, 6.7], [8.31, 1.53, 4.88], [2.63, 1.83, 4.57], [1.45, 4.84, 1.69], [4.77, 9.13, 1.52], [4.47, 6.08, 1.65], [7.56, 9.67, 3.63], [6.98, 9.59, 6.07], [1.11, 3.73, 9.56], [7.52, 7.06, 6.27], [9.95, 5.12, 7.75], [2.73, 10.87, 2.27], [8.39, 8.7, 1.23], [3.89, 0.28, 6.94], [6.88, 7.94, 10.08], [9.3, 4.31, 0.45], [9.16, 0.38, 7.67], [4.77, 10.19, 9.46], [8.61, 2.91, 8.24], [3.98, 1.44, 0.4], [8.01, 10.41, 9.96], [8.37, 7.35, 3.83], [6.18, 0.34, 1.28], [3.76, 3.21, 6.51], [4.83, 10.43, 3.78], [4.21, 6.81, 9.86], [5.77, 4.33, 4.76], [5.66, 1.76, 5.41], [3.46, 4.66, 3.7], [10.27, 0.21, 2.29], [2.55, 9.36, 10.21], [1.27, 7.26, 9.01], [8.71, 4.62, 5.19], [0.6, 7.02, 5.81], [6.36, 4.51, 10.79], [10.11, 9.46, 5.63], [7.24, 5.15, 2.29], [2.63, 1.45, 9.06], [0.06, 8.4, 3.22], [2.04, 9.63, 5.03], [5.92, 1.83, 8.58], [10.18, 5.45, 2.9], [2.6, 7.29, 3.63], [4.72, 2.14, 2.87], [7.57, 2.24, 10.67], [3.65, 3.95, 10.47], [1.15, 4.48, 5.03], [10.32, 1.57, 9.78], [6.4, 4.89, 7.78], [1.44, 1.97, 0.84], [9.16, 8.34, 8.49], [3.57, 8.57, 7.65], [0.12, 2.5, 3.42], [9.98, 7.17, 10.58], [0.23, 2.4, 7.1], [10.67, 9.63, 10.64]], "W": [[7.74, 3.72, 0.98], [1.09, 8.35, 10.48], [2.39, 2.65, 10.34], [4.45, 0.6, 2.0], [3.26, 10.12, 8.34], [8.45, 8.66, 10.24], [0.6, 8.58, 4.89], [7.08, 8.11, 4.91]], "Zn": [[10.52, 5.24, 5.87], [9.38, 9.42, 2.72], [10.28, 6.75, 8.6], [2.56, 5.94, 5.1], [5.7, 0.87, 10.25], [4.78, 8.49, 10.57], [8.69, 9.54, 7.04], [8.0, 5.26, 6.95], [7.18, 3.07, 4.74], [9.26, 1.91, 6.45], [9.33, 1.56, 3.25], [1.45, 1.25, 2.94], [3.11, 6.73, 8.31], [3.96, 8.59, 3.22], [6.76, 3.53, 8.98], [6.66, 9.4, 1.9], [3.42, 0.12, 5.0], [5.41, 5.48, 3.25], [10.73, 0.67, 0.54], [4.96, 4.91, 6.58], [0.22, 0.63, 8.18], [1.79, 2.86, 6.02], [6.65, 0.23, 4.75], [10.64, 5.9, 1.07]]}}, "density": {"method": "The volume that VASP's r²SCAN+rVV10 gave after the learned potential's quench.", "known_error": "It was 4% from the measured density (root mean square) in 45 oxide glasses and dense films.", "g_per_cm3": 5.89}, "thermal_conductivity": {"method": "Calculated by the harmonic theory of Allen and Feldman, in r²SCAN+rVV10 without spin, by our plane-wave PAW DFT code. That relaxed the cell's atoms again at its volume, to 0.003 eV/Å, and found its force constants by perturbation theory, at 500 eV and Γ. They were interpolated to 4×4×4 wavevectors, with the long-ranged forces of the Born charges. A mode's diffusivity sums its couplings to the others by the heat flux, and we gave that sum's delta function a Gaussian's standard deviation of 0.96 meV, which is four spacings of the lower half of the modes. The modes have Bose–Einstein statistics, and the structure is frozen at every temperature. Anharmonicity, the long free paths of sound waves, any electrons' heat and a film's interfaces are left out.", "known_error": "It usually reads low, and it failed its check on films. For about 55 bulk oxide glasses at room temperature, it gave a median 0.8 of the measured value, and 0.65 to 1.1 for eight in ten. About a quarter of those were measured as diffusivities, which we multiplied by our own heat capacities. For 19 oxide and nitride films the median was 0.8 too, but that range was 0.5 to 1.6, and it predicted the changes between one laboratory's films no better than assuming none. In–Zn and In–Ga–Zn oxides read 0.45 to 0.75, and no oxide of Hf or Zr could be checked. Other temperatures are nearly unchecked, and the cold values can be much lower still, as Si₃N₄'s was at 100 K.", "cautions": ["Some of these results are doubtful; see the notes after them."], "at_300_k_w_per_m_k": 0.638, "along_x_y_and_z_at_300_k_w_per_m_k": [0.605, 0.632, 0.677], "by_temperature_w_per_m_k": {"100 K": 0.391, "150 K": 0.496, "200 K": 0.562, "250 K": 0.607, "300 K": 0.638, "400 K": 0.677, "500 K": 0.698, "600 K": 0.711}, "notes_on_the_results": {"cautions": ["In this cell, some interpolated modes away from Γ are imaginary, and are left out."]}}, "dielectric_response": {"method": "Perturbation theory in r²SCAN+rVV10 by our DFT code, on a shifted 2×2×2 mesh, with the ions' part from the harmonic modes at Γ. One soft mode can dominate that part in a cell.", "known_error": "These weren't themselves checked against measurements. In 356 oxide cells both constants were a median 2% above those of a method in VASP, whose static constant erred by about 25% against measured oxides. That one was 1.6 to 1.8 times too high for five of nine films with much La or Zr, and only 0.4 to 0.6 of the four highest measured constants, those of Nb₂O₅, SrTa₂O₆, LaLuO₃ and a bismuth borate.", "electronic_dielectric_constant": 3.86, "static_dielectric_constant": 14.5, "mean_born_charges_e": {"Ga": 3.09, "O": -1.97, "W": 5.17, "Zn": 2.18}}, "run_times": ["r²SCAN+rVV10 relaxation, perturbation theory with a field and Allen–Feldman sums in our DFT code (100 atoms): 661 s on 16 vCPUs (AMD EPYC)."]}